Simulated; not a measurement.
{"formula": "BiFeSbO6", "space_group": "P-3", "property": "band gap", "method": {"name": "HSE06, without phonons or spin–orbit coupling, but for the values that name the coupling", "program": "dft", "known_error": "In our tests on 44 magnetic insulators of 3d metals, HSE06 missed the measured gap, mostly an edge of absorption, by 0.7 eV on average, and was usually too wide."}, "notes": ["HSE06's band edges were sought on its k-mesh, at points where the ground state's bands lie at or near their edges, and where its own levels pointed to a narrower gap. So a place that symmetry doesn't fix is usually taken from those bands, and is only rough.", "HSE06 can hold up moments and open a false gap in a compound that is really a metal, as many with one d electron or a mixed valence are.", "That is with the moments along c, and is only an estimate, since a magnet's band edges may be other states in the two methods.", "Coordinates of k are in the reciprocal axes of the conventional cell.", "The remaining notes are on the crystal's structure and ground state.", "r²SCAN+U can choose the wrong magnetic order, or give one to a crystal that really has none."], "structure": {"cell": {"a": 5.235, "c": 9.468}, "sites": [["Bi", "1a", 0, 0, 0], ["Bi", "1b", 0, 0, 0.5], ["Fe", "2d", "1/3", "2/3", 0.2473], ["Sb", "2d", "1/3", "2/3", 0.7577], ["O", "6g", 0.0029, 0.3696, 0.6465], ["O", "6g", 0.0058, 0.6591, 0.8735]], "relaxed_in": "r²SCAN+U (U = 2.5 eV on Fe)", "starting_structure": "a calculated one from the Alexandria database"}, "values": {"band_gap_eV": 1.1, "gap_type": "indirect", "valence_top_at": "near k = (0.43, −0.1, 0.17)", "conduction_bottom_at": "A", "least_direct_gap_eV": 1.47, "least_direct_gap_at": "near k = (0.03, 0.05, 0.5)", "band_gap_with_spin_orbit_eV": 1.1, "sizes_of_the_largest_moments_within_atomic_spheres_μB": {"Fe": 3.98, "O": 0.12}}, "ground_state": {"method": "r²SCAN+U", "program": "dft", "energy_above_hull_meV_per_atom": 55, "band_gap_eV": 0.54, "band_gap_with_spin_orbit_eV": 0.53, "magnetic_order": "antiferromagnetic"}, "notes_on_the_results": {"notes": ["Spin–orbit coupling doesn't change the gap in r²SCAN+U on this structure, and so is taken not to change HSE06's.", "The coupling changes the ground state's gap by at most a third, and on average narrows its direct gaps by under a third of the least one, so the bands are taken not to be inverted by it.", "The remaining notes are on the crystal's structure and ground state.", "The crystal's relaxation began in space group P-31c with 18 atoms in the primitive cell, and didn't keep that symmetry.", "Against the structure on which the magnetic orders were first compared, the lowest one's relaxation shifts atoms by up to 0.13 Å."]}, "run_times": {"this_property": ["HSE06 single point with band energies (18 atoms, 36 k-points, bands at 5 k-points, spin-polarised): 76 s on 16 vCPUs (AMD EPYC)."]}}